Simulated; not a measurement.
{"formula": "LaOCl", "space_group": "P4/nmm", "property": "Seebeck coefficient against doping and temperature", "of": {"carriers": "holes"}, "method": {"name": "Boltzmann equation at a constant relaxation time, on HSE06's bands with spin–orbit coupling, as our own script fitted them to its levels and r²SCAN's", "program": "The DFT code and BoltzTraP2 26.3.1", "known_error": "In our only tests with gaps over 1 eV in r²SCAN, on three oxides and TiCoSb, whose gaps reach 2.2 eV, it fell short of all 14 measured coefficients, typically by a third."}, "notes": ["BoltzTraP2 interpolated the bands from 159 k-points that symmetry leaves distinct, and misses further points near the edges by about 1 meV.", "Each mass is that of one parabolic band with as many holes and the same conductivity or Seebeck coefficient.", "The values without an axis are for grains of all orientations side by side.", "While one sign of carrier conducts, the coefficient depends on how the relaxation time changes with energy, and not on its length. The second set of values has scattering in proportion to the density of states, which in doped crystals missed measurements by more, nearly always falling short, and sometimes had the wrong sign.", "Doping only moves the Fermi level in the static crystal's bands, which is crude at 10²¹ per cm³. Phonon drag and polarons are left out, and whether the crystal can be so doped or so heated isn't calculated.", "The remaining notes are on the crystal's structure and ground state.", "The gap in r²SCAN is typically 20 to 30% too narrow, by our tests."], "caution": "Some of these results are doubtful; see the notes after them.", "values": {"net_doping_per_cm3": [1e+18, 1e+19, 1e+20, 1e+21], "seebeck_coefficient_microvolt_per_K": {"300 K": [664, 469, 291, 146], "600 K": [800, 601, 405, 218], "900 K": [851, 652, 454, 260]}, "seebeck_coefficient_with_scattering_by_density_of_states_microvolt_per_K": {"300 K": [496, 300, 126, 52], "600 K": [668, 470, 279, 131], "900 K": [759, 561, 365, 189]}, "seebeck_coefficient_by_axis_microvolt_per_K": {"a": {"300 K": [663, 468, 291, 150], "600 K": [804, 606, 409, 223], "900 K": [852, 654, 456, 261]}, "c": {"300 K": [670, 474, 292, 132], "600 K": [781, 583, 386, 197], "900 K": [845, 646, 449, 257]}}, "conductivity_over_relaxation_time_1e18_per_ohm_m_s": {"300 K": [0.014, 0.14, 1.3, 11], "600 K": [0.01, 0.1, 1.0, 9.6], "900 K": [0.0089, 0.089, 0.89, 8.5]}, "conductivity_over_relaxation_time_by_axis_1e18_per_ohm_m_s": {"a": {"300 K": [0.017, 0.17, 1.6, 13], "600 K": [0.013, 0.13, 1.3, 12], "900 K": [0.011, 0.11, 1.1, 11]}, "c": {"300 K": [0.0089, 0.089, 0.86, 7.4], "600 K": [0.0061, 0.061, 0.6, 5.4], "900 K": [0.0048, 0.048, 0.48, 4.5]}}, "fermi_level_below_the_valence_band_top_eV": {"300 K": [-0.11, -0.05, 0.01, 0.09], "600 K": [-0.32, -0.2, -0.08, 0.05], "900 K": [-0.56, -0.38, -0.2, -0.01]}, "conductivity_mass_in_electron_masses": {"300 K": [2.0, 2.0, 2.1, 2.5], "600 K": [2.7, 2.7, 2.7, 2.9], "900 K": [3.2, 3.2, 3.2, 3.3]}, "seebeck_mass_in_electron_masses": {"300 K": [3.8, 3.8, 4.4, 5.9], "600 K": [5.3, 5.4, 5.4, 5.6], "900 K": [5.3, 5.3, 5.3, 5.3]}, "highest_power_factor_over_relaxation_time_1e10_W_per_m_K2_s": {"300 K": 24, "600 K": 46, "900 K": 58}, "doping_at_that_power_factor_per_cm3": {"300 K": 1e+21, "600 K": 1e+21, "900 K": 1e+21}, "seebeck_coefficient_at_that_power_factor_microvolt_per_K": {"300 K": 146, "600 K": 218, "900 K": 260}, "gap_of_these_bands_eV": 5.64}, "structure": {"origin_choice": 2, "cell": {"a": 4.119, "c": 6.947}, "sites": [["La", "2c", 0.25, 0.25, 0.1744], ["O", "2a", 0.75, 0.25, 0], ["Cl", "2c", 0.25, 0.25, 0.6317]], "relaxed_in": "r²SCAN", "starting_structure": "a measured one from the Crystallography Open Database"}, "ground_state": {"method": "r²SCAN", "program": "dft", "energy_above_hull_meV_per_atom": 0, "magnetic_order": "none"}, "notes_on_the_results": {"notes": ["The bands are r²SCAN's, corrected by a fit to HSE06's own levels at 57 k-points. Near the edges the fit misses a point that is left out of it by about 4 meV, on average.", "The bands have a gap of 5.64 eV, against a gap of 4.52 eV in r²SCAN with spin–orbit coupling. HSE06 places f bands only roughly, so these results would be unreliable if the narrow f bands of La lay near a band edge, which this calculation doesn't tell.", "Within 0.3 eV of their top, the valence bands have maxima at Γ (one valley), at a point near k = (0.23, 0, 0.5) (4 valleys, 0.07 eV lower), at Γ (one valley, 0.11 eV lower) and at a point near k = (0.29, 0, 0.5) (4 valleys, 0.28 eV lower). Here k is in the reciprocal axes of the conventional cell. Valleys with a barrier of under 15 meV between them count as one.", "The highest power factor is sought among the dopings of 10¹⁷ to 10²¹ per cm³ that give the coefficient the carriers' own sign, and leave the Fermi level within 0.5 eV of the gap. At 300, 600 and 900 K it is still rising at one of those limits."]}, "run_times": {"this_property": ["r²SCAN+SOC single point with band energies, 2 runs (6 atoms, 72 k-points): 9 s (bands at 50 k-points) and 22 s (bands at 130 k-points) on 16 vCPUs (Intel Xeon).", "r²SCAN+SOC single point with band energies, 3 runs (6 atoms, 72 k-points): from 14 s (bands at 3 k-points) to 16 s (bands at 14 k-points) on 4 vCPUs (Intel Xeon), summing to 45 s.", "Gaussian-process model of a hybrid's correction to the bands, 3 runs: 2 s each on 4 vCPUs (AMD EPYC), summing to 6 s.", "HSE06+SOC single point with band energies, 2 runs (6 atoms, 75 k-points, light settings): 58 s (bands at 20 k-points) and 89 s (bands at 25 k-points) on 16 vCPUs (Intel Xeon).", "BoltzTraP2, band interpolation and Boltzmann transport (6 atoms, 8 bands, 159 irreducible k-points): 6 s on 4 vCPUs (AMD EPYC).", "BoltzTraP2, band interpolation and search for valleys (6 atoms, 8 bands, 159 irreducible k-points): 4 s on 4 vCPUs (AMD EPYC).", "Together these used 52 vCPU-minutes."]}}